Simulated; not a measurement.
{"formula": "ZrRhSb", "space_group": "F-43m", "property": "band gap", "method": {"name": "HSE06, without phonons or spin–orbit coupling, but for the values that name the coupling", "program": "dft"}, "notes": ["HSE06's band edges were sought on its k-mesh, at points where the ground state's bands lie at or near their edges, and where its own levels pointed to a narrower gap. So a place that symmetry doesn't fix is usually taken from those bands, and is only rough.", "The change that spin–orbit coupling makes to the gap is from HSE06 made self-consistent with it.", "Coordinates of k are in the reciprocal axes of the conventional cell."], "structure": {"cell": {"a": 6.296}, "sites": [["Zr", "4a", 0, 0, 0], ["Rh", "4c", 0.25, 0.25, 0.25], ["Sb", "4b", 0.5, 0.5, 0.5]], "relaxed_in": "r²SCAN", "starting_structure": "a calculated one from the Materials Project"}, "values": {"band_gap_eV": 1.54, "gap_type": "indirect", "valence_top_at": "Γ", "conduction_bottom_at": "X", "least_direct_gap_eV": 2.49, "least_direct_gap_at": "near k = (0.22, 0.07, 0)", "band_gap_with_spin_orbit_eV": 1.49, "least_direct_gap_with_spin_orbit_eV": 2.44}, "ground_state": {"method": "r²SCAN", "program": "dft", "energy_above_hull_meV_per_atom": 0, "band_gap_eV": 1.3, "band_gap_with_spin_orbit_eV": 1.25, "magnetic_order": "none"}, "notes_on_the_results": {"on_the_method": {"known_error": "In our tests on 13 compounds of Ru, Rh or Os without moments, to which it gave under 2.3 eV, HSE06's gap was always wider than the measured one, by 0.35 eV on average."}}, "run_times": {"this_property": ["HSE06 single point with band energies, 2 runs (3 atoms): 8 s (4×4×4 k-mesh, bands at 1 k-point) and 16 s (6×6×6 k-mesh, bands at 3 k-points) on 16 vCPUs (AMD EPYC).", "HSE06+SOC single point with band energies (3 atoms, 4×4×4 k-mesh, bands at 1 k-point): 34 s on 16 vCPUs (AMD EPYC).", "Together these used 15 vCPU-minutes."]}}